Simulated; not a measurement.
{"subject": "3C-SiC with As on 1.56% of the Si sites (7.6×10²⁰ cm⁻³)", "series": ["Dopants on 1.56% of the Si sites of 3C-SiC (7.6×10²⁰ cm⁻³)", "As on Si in 3C-SiC"], "host": {"name": "3C-SiC", "space_group": "F-43m", "conventional_vectors_ang": {"a": [4.357, 0.0, 0.0], "b": [0.0, 0.0, 4.357], "c": [0.0, -4.357, 0.0]}, "about": "Its lattice was relaxed beforehand in our DFT code, with r²SCAN.", "conduction_edge_at": "X", "valence_edge_at": "Γ"}, "cell": {"about": "One neutral dopant in a periodic cell with the undoped lattice, so the dopants form an ordered array, all of them substitutional, with no pairs, clusters or compensating defects. It doesn't show whether so much can be dissolved, or how much of it would be active in a real sample. In particular, one neutral dopant can't form a negative DX centre by taking another's electron.", "formula": "Si63C64As", "nearest_dopants_apart_ang": 12.3, "vectors_ang": [[0.0, 8.713, 8.713], [8.713, 0.0, 8.713], [8.713, 8.713, 0.0]]}, "structure": {"method": "r²SCAN in VASP 6.6.1 (our patched build), on a k-mesh of 3×3×3, through Γ, with our own optimiser. PBEsol first relaxed 6 starts with no symmetry in a cell of 64 atoms: the dopant on its site, with its neighbours moved out or in, with a bond broken in either of two ways, and shaken. r²SCAN then relaxed the lowest few there, each with the symmetry that it nearly had, and the best once more with no symmetry and a bond stretched. The lowest, and up to three others that might be lower at this concentration, were then relaxed in this cell. A form with less symmetry is taken only if it's lower by about 0.03 eV. In r²SCAN, a dopant whose valence differs from the replaced atom's began with a moment, and unless one is given lost it, or was lower without it. A hybrid's own relaxation, which wasn't run, might trap a carrier that this leaves free.", "site": "Si site, beside 4 C", "point_group": "-43m", "keeps_the_site's_symmetry": true, "dopant's_move_ang": 0.0, "bonds_ang": ["C 1.930", "C 1.930", "C 1.930", "C 1.930"], "the_replaced_atom's_bonds_ang": ["C 1.887", "C 1.887", "C 1.887", "C 1.887"], "atoms_near_the_dopant_ang": ["As 0.000 0.000 0.000", "C 1.114 -1.114 -1.114", "C 1.114 1.114 1.114", "C -1.114 -1.114 1.114", "C -1.114 1.114 -1.114", "Si 2.198 2.198 -0.013", "Si -2.198 -2.198 -0.013", "Si 2.198 -0.013 2.198", "Si 0.013 -2.198 2.198", "Si -2.198 -0.013 -2.198", "Si 0.013 2.198 -2.198", "Si -0.013 2.198 2.198", "Si -2.198 0.013 2.198", "Si -2.198 2.198 0.013", "Si -0.013 -2.198 -2.198", "Si 2.198 0.013 -2.198", "Si 2.198 -2.198 0.013", "C 1.090 -1.090 3.268", "C 1.090 3.268 -1.090", "C -3.268 -1.090 -1.090", "C -1.090 1.090 3.268", "C -1.090 3.268 1.090", "C -3.268 1.090 1.090", "C 3.268 1.090 -1.090", "C -1.090 -3.268 -1.090", "C 3.268 -1.090 1.090", "C 1.090 -3.268 1.090", "C -1.090 -1.090 -3.268", "C 1.090 1.090 -3.268"]}, "lattice_strain": {"method": "r²SCAN in VASP 6.6.1 (our patched build): the doped cell's stress, less the undoped cell's and corrected for the plane waves' cutoff and the forces left on its atoms, over the host's stiffness. This is the strain that would free the cell, to first order, averaged over the dopant's orientations. It includes the free carriers' own effect. The bands below are at the undoped lattice, and the gap's further change is the undoped host's under this strain, in r²SCAN.", "known_error": "Against measured lattices, for 17 dopants in Si, Ge, diamond, GaAs, GaSb and two oxides, the median error in the strain over the dopants' density was 0.25 Å³, or 9%, with every sign right, which passed our check. In those oxides, Nb's in SrTiO₃ was 1% too large, and Sn's in In₂O₃ 37% too small. It has no layered host.", "mean_linear_strain_percent": 0.046, "linear_strain_over_the_dopants'_density_ang3": 0.61, "gap's_further_change_eV": 0.001}, "bands": {"method": "Each method is a self-consistent run in VASP 6.6.1 (our patched build) on the structure above, with a Gaussian smearing of 0.08 eV and no spin–orbit coupling. Our own script unfolds its orbitals by projecting them on the host's Bloch states. A doped cell's band edge is where most of the weight of the host's edge state has gone, so the dopant's own states may lie in the gap beyond it. Where the dopant splits degenerate states, an edge or valley is the mean of those that fold onto one k-point of the cell. Changes are from the same cell with no dopant, and an edge's own shift is against the mean potential at the cores of the host's atoms beyond the dopant's neighbours. A share on an atom is that of the weight within all the atoms' spheres. Carriers count as free where over half of their orbital (or 35%, if that gives a whole number of them) lies on the host's few states nearest the edge, or nearly all on its nearest dozen, and the edge itself holds some. Two filled orbitals that share one such state evenly count as one. The plane waves reach 430 eV, with the PAW files As_GW, C_GW and Si_GW. The undoped host's Fermi surface for that many carriers comes from fine k-meshes of its primitive cell, in the same method, at 0 K, and gives the rigid bands' values. The unfolded band's shift and slope at 2 pairs of k-points then give the values with the dopant, and those with the same carriers in a uniform background in its place. Those points lie away from the array's Bragg planes, on HSE06's surface for the nearest of 0.5, 1, 2 or 3 carriers in the cell. An ordered array also slows an orbital just by mixing in the host's states that it folds nearby, as a random alloy wouldn't. So the slope is divided by that which the same mixture of up to 14 of the nearest would have in the rigid bands. The Fermi level and the edges keep the array's repulsion between those states, except among nearly level ones, whose mean is taken. The optical mass is ne²/ε₀ωp², with ωp unscreened, so a measured plasma edge lies lower by about √ε∞. It has no enhancement by phonons. None of these functionals has the carriers' dynamical screening, which narrows a real doped crystal's gap, and only the hybrid has part of their exchange.", "known_error": "The masses missed our check against measured plasma energies: for 10 pairs of host and dopant, HSE06's median error was 32%, and the meta-GGAs' 19 to 34%. In HSE06, Mo in In₂O₃ got no mass, and counts as a miss. P in Ge was within 1%, Sn in In₂O₃ about 10% too light, C in GaAs 45% too heavy, and Nb in SrTiO₃ 65% too light. Two labs' masses for Al in ZnO themselves differ by a factor of 1.8. The rise of the absorption edge, or of the Fermi level over the valence edge, missed our check: for 10 donors in oxides and GaN, HSE06's was always above the measured one, by a median of 0.24 eV, or 82%, and the meta-GGAs' by 0.23 to 0.29 eV. It had the right order in 39 of the 41 pairs of one lab's samples that differ by over 0.05 eV. The gap's narrowing by carriers missed our check: for Si in β-Ga₂O₃ and Zn in GaAs, HSE06 gave only about 12% of that inferred from measurements, and the meta-GGAs about 5%. In our tests on F in ZnO and Al in Si, a cutoff of 620 eV with finer grids moved the meta-GGAs' change of gap, Fermi level and mass by at most 1%. For Al in 54 atoms of Si, a finer k-mesh moved HSE06's by 3%, 1% and under 1%. The array's shape matters. For 147 dopants in two shapes of cell, scaled to one concentration, r²SCAN's change of gap differed by a median of 0.012 eV (28% of it), and for one in ten by over 0.04 eV, or more than its own size. Between two shapes of cell, for 120 donors and acceptors in r²SCAN, the dopant's effect on the Fermi level differed by a median of 0.006 eV (2% of its depth), and for one in ten by over 0.04 eV (9%). Its effect on the mass differed by under 4% of the mass for nine in ten.", "HSE06, a screened hybrid": {"k_mesh": "2×2×2, through Γ", "spin": "It was run without spin.", "outcome": "Each dopant gives 1 free electron to the host's conduction band, or 7.6×10²⁰ cm⁻³.", "undoped_gap_eV": 2.223, "gap_change_eV": -0.037, "conduction_edge": {"shift_eV": -0.061, "weight_kept_percent": 100, "on_the_dopant_percent": 2.0}, "valence_edge": {"shift_eV": -0.024, "weight_kept_percent": 99, "on_the_dopant_percent": 0.2}, "free_electrons": {"with_the_dopant": {"fermi_level_above_the_conduction_edge_eV": 0.431, "fermi_level_above_the_valence_edge_eV": 2.618, "optical_mass_in_electron_masses": 0.333, "unscreened_plasma_energy_eV": 1.77}, "undoped_in_a_uniform_background": {"gap_change_eV": -0.034, "fermi_level_above_the_conduction_edge_eV": 0.436, "optical_mass_in_electron_masses": 0.331, "unscreened_plasma_energy_eV": 1.77}, "undoped_with_rigid_bands": {"fermi_level_above_the_conduction_edge_eV": 0.431, "optical_mass_in_electron_masses": 0.335, "unscreened_plasma_energy_eV": 1.77, "states_at_the_fermi_level_per_eV_cm3": 2.8e+21}}, "band_at_the_fermi_surface": {"slope_over_the_undoped_band's": 1.0, "at_each_pair_of_k_points": [1.0, 1.0], "with_only_the_seven_nearest_put_down_to_the_array": 1.0, "with_the_array's_own_slowing": 1.0, "weight_kept_percent": 99, "on_the_dopant_percent": 2.3, "mostly_in_its_shell": "p", "on_the_replaced_atom_when_undoped_percent": 1.1}}, "r²SCAN, a meta-GGA": {"k_mesh": "6×6×6, through Γ", "spin": "It was run without spin.", "outcome": "Each dopant gives 1 free electron to the host's conduction band, or 7.6×10²⁰ cm⁻³.", "undoped_gap_eV": 1.72, "gap_change_eV": -0.011, "conduction_edge": {"shift_eV": -0.036, "weight_kept_percent": 100, "on_the_dopant_percent": 2.1}, "valence_edge": {"shift_eV": -0.025, "weight_kept_percent": 99, "on_the_dopant_percent": 0.2}, "free_electrons": {"with_the_dopant": {"fermi_level_above_the_conduction_edge_eV": 0.416, "fermi_level_above_the_valence_edge_eV": 2.126, "optical_mass_in_electron_masses": 0.345, "unscreened_plasma_energy_eV": 1.74}, "undoped_in_a_uniform_background": {"gap_change_eV": -0.006, "fermi_level_above_the_conduction_edge_eV": 0.422, "optical_mass_in_electron_masses": 0.342, "unscreened_plasma_energy_eV": 1.75}, "undoped_with_rigid_bands": {"fermi_level_above_the_conduction_edge_eV": 0.421, "optical_mass_in_electron_masses": 0.343, "unscreened_plasma_energy_eV": 1.74, "states_at_the_fermi_level_per_eV_cm3": 2.9e+21}, "rigid_bands'_change_with_spin_orbit_coupling": {"fermi_level's_depth_eV": 0.0, "optical_mass_percent": 0}}, "band_at_the_fermi_surface": {"slope_over_the_undoped_band's": 0.99, "at_each_pair_of_k_points": [0.99, 0.99], "with_only_the_seven_nearest_put_down_to_the_array": 0.99, "with_the_array's_own_slowing": 0.99, "weight_kept_percent": 99, "on_the_dopant_percent": 2.4, "mostly_in_its_shell": "p", "on_the_replaced_atom_when_undoped_percent": 1.1}}, "TASK, a meta-GGA made for band gaps": {"k_mesh": "6×6×6, through Γ", "spin": "It was run without spin.", "outcome": "Each dopant gives 1 free electron to the host's conduction band, or 7.6×10²⁰ cm⁻³.", "undoped_gap_eV": 1.99, "gap_change_eV": -0.025, "conduction_edge": {"shift_eV": -0.051, "weight_kept_percent": 100, "on_the_dopant_percent": 2.2}, "valence_edge": {"shift_eV": -0.025, "weight_kept_percent": 99, "on_the_dopant_percent": 0.2}, "free_electrons": {"with_the_dopant": {"fermi_level_above_the_conduction_edge_eV": 0.446, "fermi_level_above_the_valence_edge_eV": 2.41, "optical_mass_in_electron_masses": 0.323, "unscreened_plasma_energy_eV": 1.8}, "undoped_in_a_uniform_background": {"gap_change_eV": -0.023, "fermi_level_above_the_conduction_edge_eV": 0.451, "optical_mass_in_electron_masses": 0.32, "unscreened_plasma_energy_eV": 1.8}, "undoped_with_rigid_bands": {"fermi_level_above_the_conduction_edge_eV": 0.45, "optical_mass_in_electron_masses": 0.321, "unscreened_plasma_energy_eV": 1.8, "states_at_the_fermi_level_per_eV_cm3": 2.7e+21}}, "band_at_the_fermi_surface": {"slope_over_the_undoped_band's": 0.99, "at_each_pair_of_k_points": [0.99, 1.0], "with_only_the_seven_nearest_put_down_to_the_array": 0.99, "with_the_array's_own_slowing": 0.99, "weight_kept_percent": 99, "on_the_dopant_percent": 2.5, "mostly_in_its_shell": "p", "on_the_replaced_atom_when_undoped_percent": 1.1}}, "LAK, a meta-GGA made for gaps and bonding": {"k_mesh": "6×6×6, through Γ", "spin": "It was run without spin.", "outcome": "Each dopant gives 1 free electron to the host's conduction band, or 7.6×10²⁰ cm⁻³.", "undoped_gap_eV": 2.134, "gap_change_eV": -0.029, "conduction_edge": {"shift_eV": -0.053, "weight_kept_percent": 100, "on_the_dopant_percent": 2.2}, "valence_edge": {"shift_eV": -0.024, "weight_kept_percent": 99, "on_the_dopant_percent": 0.2}, "free_electrons": {"with_the_dopant": {"fermi_level_above_the_conduction_edge_eV": 0.406, "fermi_level_above_the_valence_edge_eV": 2.511, "optical_mass_in_electron_masses": 0.352, "unscreened_plasma_energy_eV": 1.72}, "undoped_in_a_uniform_background": {"gap_change_eV": -0.025, "fermi_level_above_the_conduction_edge_eV": 0.411, "optical_mass_in_electron_masses": 0.35, "unscreened_plasma_energy_eV": 1.73}, "undoped_with_rigid_bands": {"fermi_level_above_the_conduction_edge_eV": 0.41, "optical_mass_in_electron_masses": 0.351, "unscreened_plasma_energy_eV": 1.72, "states_at_the_fermi_level_per_eV_cm3": 3e+21}}, "band_at_the_fermi_surface": {"slope_over_the_undoped_band's": 1.0, "at_each_pair_of_k_points": [0.99, 1.0], "with_only_the_seven_nearest_put_down_to_the_array": 0.99, "with_the_array's_own_slowing": 0.99, "weight_kept_percent": 99, "on_the_dopant_percent": 2.6, "mostly_in_its_shell": "p", "on_the_replaced_atom_when_undoped_percent": 1.2}}, "agreement": "The methods agree on the number of free carriers. At the undoped lattice the gap narrows in HSE06, r²SCAN, TASK and LAK. Against the rigid bands', the optical mass changes by no more than 8% in HSE06, r²SCAN, TASK and LAK."}, "run_times": ["PBEsol relaxation of a doped cell in VASP, 6 runs (64 atoms): 92 to 232 s each on 8 vCPUs (AMD EPYC).", "r²SCAN relaxation of a doped cell in VASP, 2 runs (64 to 128 atoms): 415 to 1,422 s each on 16 vCPUs (AMD EPYC).", "r²SCAN relaxation of a doped cell in VASP (64 atoms): 984 s on 32 vCPUs (AMD EPYC).", "r²SCAN bands of the doped cell in VASP (128 atoms): 1,671 s on 32 vCPUs (AMD EPYC).", "r²SCAN stress of the doped cell in VASP (128 atoms): 1,211 s on 32 vCPUs (AMD EPYC).", "r²SCAN stress of the undoped cell in VASP (128 atoms): 2,043 s on 32 vCPUs (AMD EPYC).", "r²SCAN bands of the undoped cell in VASP (128 atoms): 994 s on 32 vCPUs (Intel Xeon).", "r²SCAN bands of the undoped cell with carriers in a uniform background in VASP (128 atoms): 1,237 s on 32 vCPUs (AMD EPYC).", "TASK bands of the doped cell in VASP (128 atoms): 2,190 s on 32 vCPUs (AMD EPYC).", "TASK bands of the undoped cell in VASP (128 atoms): 1,494 s on 32 vCPUs (AMD EPYC).", "TASK bands of the undoped cell with carriers in a uniform background in VASP (128 atoms): 1,026 s on 32 vCPUs (AMD EPYC).", "LAK bands of the doped cell in VASP (128 atoms): 1,432 s on 32 vCPUs (AMD EPYC).", "LAK bands of the undoped cell in VASP (128 atoms): 1,757 s on 32 vCPUs (AMD EPYC).", "LAK bands of the undoped cell with carriers in a uniform background in VASP (128 atoms): 1,319 s on 32 vCPUs (AMD EPYC).", "HSE06 bands of the doped cell in VASP (128 atoms): 11,925 s on 32 vCPUs (AMD EPYC).", "HSE06 bands of the undoped cell in VASP (128 atoms): 10,121 s on 32 vCPUs (AMD EPYC).", "HSE06 bands of the undoped cell with carriers in a uniform background in VASP (128 atoms): 8,777 s on 32 vCPUs (AMD EPYC)."]}